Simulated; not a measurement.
{"formula": "HgPoI", "space_group": "C2/m", "property": "refractive index and optical absorption", "method": {"name": "r²SCAN+rVV10 by independent particles, moved to HSE06's gap, without excitons, local fields, phonons or spin–orbit coupling", "program": "dft", "known_error": "In our tests on 54 crystals with direct gaps over 1.2 eV, it missed the refractive index measured below the gap by 3% on average, while Abbe numbers were about a quarter too high, and absorption near the edge was often only half the measured."}, "notes": ["Local fields would lower the index and the absorption most for light polarised perpendicular to its layers. In our tests on four layered semiconductors, that index less the one within the layers was 0.2 to 0.6 too high, so a large birefringence may be half the real one, and a small one many times too small or of the wrong sign. If p, d or f levels of Hg, Po and I form a band edge, spin–orbit coupling mixes them, which can shrink the spread between polarisations.", "The onsets share the error of HSE06's gap. We have no test against measurement on compounds of Po or At, and in our tests on 56 of Tl, Pb or Bi, HSE06 without spin–orbit coupling missed the measured gap by 0.5 eV on average, and was usually too wide.", "Coordinates of k are in the reciprocal axes of the conventional cell.", "The remaining notes are on the crystal's structure and ground state.", "Nearly all the compounds of Po from which the hull is built are copies of like elements' compounds, so a missing competing phase is likelier than usual.", "The ground state's two gaps alone don't show whether spin–orbit coupling has inverted the bands.", "Without spin–orbit coupling, the gap in r²SCAN+rVV10 of a compound of Pb, Bi or Po can be far wider than the real one, as it is in PbTe and Bi₂Te₃."], "caution": "Some of these results are doubtful; see the notes after them.", "values": {"refractive_index_at_long_wavelengths": 3.2, "electronic_permittivity": 10.2, "refractive_index_at_589_nm": 3.56, "refractive_index_at_589_nm_by_polarisation": {"along b": 3.16, "at 30° from c": 3.15, "at 36° from a": 4.35}, "birefringence_at_long_wavelengths": 0.709, "birefringence_at_589_nm": 1.201, "abbe_number": null, "onset_of_direct_absorption_at_1_per_μm_eV": 1.03, "onset_above_band_gap_eV": 0.28, "onset_of_direct_absorption_at_10_per_μm_eV": 1.74, "direct_absorption_at_589_nm_per_μm": 15, "efficiency_of_an_ideal_solar_cell_0.5_μm_thick_by_direct_absorption_percent": 19.7}, "structure": {"cell": {"a": 12.841, "b": 4.671, "c": 7.725, "beta": 96.09}, "sites": [["Hg", "4i", 0.0781, 0, 0.2828], ["Po", "4i", 0.3894, 0, 0.9199], ["I", "4i", 0.148, 0, 0.6479]], "relaxed_in": "r²SCAN+rVV10", "starting_structure": "a guess, made by putting other elements into another crystal's structure, with its cell estimated from like compounds, by learned potentials and a fit to DFT's volumes"}, "ground_state": {"method": "r²SCAN+rVV10", "program": "dft", "energy_above_hull_meV_per_atom": 33, "magnetic_order": "none"}, "notes_on_the_results": {"notes": ["Every transition is moved up by 0.35 eV, which makes the least direct gap 1.02 eV, as in HSE06. The band gap in HSE06 is 0.75 eV, and without phonons nothing is absorbed between the two.", "The transition across r²SCAN+rVV10's least direct gap, at a point near k = (0.61, 0, 0.09), is allowed: its Kane energy 2|p|²/m is 2.54 eV, as a mean over polarisations.", "Some polarisation reaches 1 per μm at 1.02 eV, and at 1.75 eV all of them do, a spread of 0.72 eV. The first polarisation lies along b and the last along a, 90° apart.", "Up to 8 eV, the mean ε₂, smoothed by 0.1 eV, has peaks of 16 at 3.0 eV and 6.8 at 6.7 eV.", "Light of 589 nm lies above the direct gap, so the index there is the real part of a complex one, which we haven't tested and which can change fast with the wavelength. The mean index rises by 0.3284 from 656 to 486 nm, for an Abbe number of 7.8, which doesn't count, since the crystal absorbs at or near those wavelengths.", "Sunlight (AM1.5G) offers 58.0 mA/cm² above the band gap of 0.75 eV, of which a film 500 nm thick on a mirror, with no reflection at its front, absorbs 46.4 by direct transitions. With only the radiative loss of a perfect absorber with that gap, a film's efficiency would be 19.7%.", "Spin–orbit coupling, which is left out, narrows the least direct gap by 0.21 eV, and may move the onsets by as much.", "Spin–orbit coupling may invert these bands, which would make this spectrum's edge false."]}, "run_times": {"this_property": ["HSE06 single point with band energies (6 atoms, 72 k-points, bands at 4 k-points): 37 s on 16 vCPUs (Intel Xeon).", "r²SCAN+rVV10 single point with independent-particle optics, 2 runs (6 atoms, 162 k-points): 47 s (1 k-point for the optics, 12 empty bands) and 23 min (40 empty bands, k·p interpolation between the k-points) on 4 vCPUs (Intel Xeon).", "Together these used 1.8 vCPU-hours."]}}